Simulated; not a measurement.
{"formula": "Rb2Li5B7O14", "space_group": "Ama2", "property": "effective masses", "method": {"name": "r²SCAN without spin–orbit coupling or phonons, as the bare bands' conductivity masses, averaged over each edge's carriers at 300 K", "program": "The DFT code and BoltzTraP2 26.3.1", "known_error": "We have no test on bands as narrow as its holes', whose masses depend strongly on the functional, and whose real carriers often hop as small polarons, while in our tests the electrons' masses of 12 semiconductors were 8% off HSE06's."}, "notes": ["A carrier's mass is the harmonic mean over directions.", "The distance to the next band is the least at one k-point, among the states within 0.1 eV of the edge.", "Values are capped at 50 mₑ. A heavier mass is only rough, and the interpolation's noise can make it far too light.", "Coordinates of k are in the reciprocal axes of the conventional cell.", "The remaining notes are on the crystal's structure and ground state.", "The gap in r²SCAN is typically 20 to 30% too narrow, by our tests."], "values": {"electron_mass_mₑ": 0.62, "electron_masses_by_direction_mₑ": {"along a": 0.53, "along c": 0.61, "along b": 0.78}, "electron_density_of_states_mass_mₑ": 0.62, "effective_density_of_conduction_states_at_300_K_per_cm3": 1.2e+19, "conduction_bottom_at": "Γ", "distance_to_the_next_conduction_band_eV": 0.15, "hole_mass_mₑ": 9.1, "hole_masses_by_direction_mₑ": {"along b": 4.5, "along c": 9.2, "along a": "over 50"}, "hole_density_of_states_mass_mₑ": 8.6, "effective_density_of_valence_states_at_300_K_per_cm3": 6.3e+20, "valence_top_at": "zone-boundary point k = (0, 0.5, 0.5)", "distance_to_the_next_valence_band_eV": 0.0}, "structure": {"cell": {"a": 20.637, "b": 13.455, "c": 4.399}, "sites": [["Rb", "8c", 0.1551, 0.1939, 0], ["Li", "4b", 0.25, 0.3364, 0.5039], ["Li", "8c", 0.0113, 0.084, 0.9859], ["Li", "8c", 0.0629, 0.4842, 0.9825], ["B", "4b", 0.25, 0.098, 0.4981], ["B", "8c", 0.0066, 0.1996, 0.5084], ["B", "8c", 0.1262, 0.4308, 0.5104], ["B", "8c", 0.1895, 0.4363, 0.0066], ["O", "4b", 0.25, 0.1974, 0.4957], ["O", "4b", 0.25, 0.3914, 0.9079], ["O", "8c", 0.0078, 0.2181, 0.8258], ["O", "8c", 0.0186, 0.1091, 0.4115], ["O", "8c", 0.072, 0.4784, 0.4198], ["O", "8c", 0.1334, 0.4049, 0.8172], ["O", "8c", 0.1758, 0.4013, 0.321], ["O", "8c", 0.1919, 0.0457, 0.4987]], "relaxed_in": "r²SCAN", "starting_structure": "a measured one from the Crystallography Open Database"}, "ground_state": {"method": "r²SCAN", "program": "dft", "energy_above_hull_meV_per_atom": 0, "magnetic_order": "none"}, "notes_on_the_results": {"notes": ["Holes, whose edge lies at the zone-boundary point k = (0, 0.5, 0.5): 4.52 mₑ along b, 9.18 along c and over 2900 along a, with a harmonic mean of 9.08. Their density-of-states mass, with all bands and valleys, is 8.56 mₑ. At the edge's own wavevector, the next band lies 0.13 eV lower. Among the states within 0.1 eV of the edge, that vertical distance falls to zero."]}, "run_times": {"this_property": ["r²SCAN single point with band energies, 7 runs (56 atoms, 24 k-points): from 13 s (bands at 1 k-point) to 4.3 min (bands at 320 k-points) on 16 vCPUs (AMD EPYC), summing to 12 min.", "BoltzTraP2, band interpolation and Boltzmann transport (56 atoms, 9 bands, 434 irreducible k-points): 10 s on 4 vCPUs (AMD EPYC).", "Together these used 3.2 vCPU-hours."]}}